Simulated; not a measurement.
{"formula": "VNi4Ga3", "space_group": "P4/mmm", "property": "plasma frequency and Fermi velocity", "method": {"name": "r²SCAN", "program": "The DFT code and BoltzTraP2 26.3.1", "known_error": "In our tests on 28 metals, its plasma frequencies missed the measured ones by 13% in the median and were mostly too high, most of all in the magnets Fe and FeSn, at 1.7 and 2.6 times the measured."}, "notes": ["BoltzTraP2 interpolated the bands from 5040 irreducible k-points. The sums over the Fermi surface are at 300 K, without spin–orbit coupling. The plasma frequency is Drude's, unscreened. All electrons are taken to have one mean free path λ, which isn't calculated. Correlations that make electrons heavier are left out.", "These are the figures of the magnetic order that is given, and can change much with that order.", "The remaining notes are on the crystal's structure and ground state.", "r²SCAN can give a metal moments that are too large, or that the real one lacks, and can choose the wrong order."], "caution": "The crystal's structure or ground state is in some doubt; see the notes after the results.", "structure": {"cell": {"a": 2.815, "c": 12.096}, "sites": [["V", "1a", 0, 0, 0], ["Ni", "2h", 0.5, 0.5, 0.1306], ["Ni", "2h", 0.5, 0.5, 0.3778], ["Ga", "1b", 0, 0, 0.5], ["Ga", "2g", 0, 0, 0.2521]], "relaxed_in": "r²SCAN", "starting_structure": "a calculated one from the Alexandria database"}, "values": {"plasma_frequency_eV": 4.49, "rms_fermi_velocity_1e5_m_per_s": 4.13, "resistivity_times_mean_free_path_1e-16_ohm_m2": 10.8, "lowest_plasma_frequency_eV": 3.45, "highest_plasma_frequency_eV": 4.93, "resistivity_times_mean_free_path_along_best_axis_1e-16_ohm_m2": 8.93, "resistivity_times_mean_free_path_along_worst_axis_1e-16_ohm_m2": 19.0}, "ground_state": {"method": "r²SCAN", "program": "dft", "energy_above_hull_meV_per_atom": 56, "magnetic_order": "antiferromagnetic", "kind_of_order_is_decided_in_this_method": false}, "notes_on_the_results": {"notes": ["The plasma frequency is 4.93 eV in the ab plane and 3.45 along c, with a root mean square of 4.49. On their own k-mesh, these sums have 0.54 states per eV and atom at the Fermi level.", "The resistivity times λ is 8.93 × 10⁻¹⁶ Ω m² in the ab plane and 19.0 along c, with a harmonic mean of 10.8.", "The remaining notes are on the crystal's structure and ground state.", "The magnetic order is undecided, since the lowest states are too close to rank with confidence."]}, "run_times": {"this_property": ["r²SCAN single point with band energies, 28 runs (16 atoms, 450 k-points, spin-polarised): from 26 s (bands at 64 k-points) to 78 s (bands at 388 k-points) on 16 vCPUs (AMD EPYC), summing to 26 min.", "BoltzTraP2, band interpolation and Boltzmann transport, 5 runs (16 atoms, 22 bands): from 7 s (64 irreducible k-points) to 37 s (1,875 irreducible k-points) on 4 vCPUs (AMD EPYC), summing to 77 s.", "BoltzTraP2, band interpolation and Boltzmann transport (16 atoms, 22 bands, 5,040 irreducible k-points): 2.1 min on 32 vCPUs (Intel Xeon).", "Together these used 8.0 vCPU-hours."]}}